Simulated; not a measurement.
{"formula": "Ba2CaRhO6", "space_group": "Fm-3m", "property": "magnetic ground state among collinear orders", "method": {"name": "r²SCAN", "program": "dft", "known_error": "On insulators without a U in our tests, it told rightly whether a magnet has a net moment or is an antiferromagnet in 124 of 135, missed measured ordered moments by 0.4 μB on average, and gave an order to 9 of 22 that really have none. Its competing phases and elements may have used any of our builds. Put on one zero, their energies agreed within 0.13 meV per atom in nine of ten, but about one magnetic run in fifty ended in another state."}, "notes": ["The moments are spins alone, and a site's is that within a sphere whose radius is about 0.4 of its atom's shortest bond. That holds only a third to three quarters of a 4d or 5d ion's spin."], "caution": "Some of these results are doubtful; see the notes after them.", "structure": {"cell": {"a": 8.346}, "sites": [["Ba", "8c", 0.25, 0.25, 0.25], ["Ca", "4a", 0, 0, 0], ["Rh", "4b", 0.5, 0.5, 0.5], ["O", "24e", 0.2699, 0, 0]], "relaxed_in": "r²SCAN", "starting_structure": "a calculated one from the Alexandria database"}, "values": {"magnetic_order": "antiferromagnetic", "kind_of_order_is_decided_in_this_method": true, "net_moment_μB_per_formula_unit": 0.0, "site_moments_μB": {"Rh": [1.25, -1.25], "O": [0.17, -0.17]}, "list_of_orders": [{"order": "the ground state's order (spins opposed in 2/3 of the Rh–Rh pairs at 5.90 Å)", "energy_meV_per_magnetic_atom": -43}, {"order": "spins opposed in half of the Rh–Rh pairs at 5.90 Å", "energy_meV_per_magnetic_atom": -33}, {"order": "parallel spins", "energy_meV_per_magnetic_atom": 0}, {"order": "no moments", "energy_meV_per_magnetic_atom": 542}]}, "ground_state": {"method": "r²SCAN", "program": "dft", "energy_above_hull_meV_per_atom": 0}, "notes_on_the_results": {"notes": ["By their coarse meshes of k-points, the list's energies can be several meV off.", "Spins are opposed in 2/3 of the Rh–Rh pairs at 5.90 Å and in none at 8.35 Å. The spins form alternating (100) layers, 4.2 Å apart.", "This is the lowest state found from four collinear starts. The list's distances and energies, per Rh, are from rougher runs with fewer k-points, on the structure relaxed from parallel spins. With the full k-points, and relaxed only where that promised a gain, this state lies 42 meV per Rh below parallel spins. Relaxing this order promised next to no gain, so its structure is the one to which the parallel start relaxed. In the list, the states at 0 and +542 are metals.", "Without a U, the gap in r²SCAN of a compound with moments on an open d shell can be several times too narrow.", "The ground state leaves out spin–orbit coupling, which is strong on Rh, and can change or remove the moments, and with them the order and any gap."]}}